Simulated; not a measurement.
{"formula": "Sr2InBi5", "space_group": "I4/mmm", "property": "optical response and colour of a metal", "method": {"name": "r²SCAN+rVV10", "program": "dft", "known_error": "In our tests on 21 metals, its reflectance near 633 nm missed the measured one by 4 percentage points in the median, but by 19 to 28 in copper, TiN and AuAl₂, and in an earlier test by 38 in VN."}, "notes": ["The spectrum is that of independent particles, without local fields or spin–orbit coupling. The free electrons' damping isn't calculated, but taken as 0.1 eV. The transitions between bands are smeared by 0.1 eV, and their lifetimes, which would smooth peaks and dips, are left out.", "A reflectance is a flat surface's at normal incidence, and the colour is that of its mirror reflection in daylight. They and ε are means over polarisations. The film is free-standing and has that mean ε, and the sunlight is AM1.5G. The sphere is far smaller than the wavelength, and a value for a range is a mean over photon energy.", "The lowest plasmon is taken as the first energy at which ε₁ rises through zero with an ε₂ under 2, or under 5 if that zero is sharp. The strongest peak of energy loss can lie far higher. Over 8 eV ε₁ often grazes zero, so the plasmon can be many eV wide, and another zero could have counted. Its energy hasn't been tested against measurement."], "structure": {"cell": {"a": 7.166, "c": 9.699}, "sites": [["Sr", "4c", 0, 0.5, 0], ["In", "2a", 0, 0, 0], ["Bi", "2b", 0, 0, 0.5], ["Bi", "8f", 0.25, 0.25, 0.25]], "relaxed_in": "r²SCAN+rVV10", "starting_structure": "a calculated one from the Alexandria database"}, "values": {"unscreened_plasma_energy_of_free_electrons_eV": 5.87, "least_unscreened_plasma_energy_over_polarisations_eV": 5.47, "polarisation_of_plasmon_and_onset": "none, as they are those of the mean ε", "lowest_plasmon_eV": 12.25, "interband_onset_eV": null, "reflectance_percent": {"450 nm": 70, "550 nm": 74, "633 nm": 77, "650 nm": 78}, "permittivity_at_633_nm": {"ε1": -20, "ε2": 16}, "interband_ε2": {"0.5 eV": 89, "0.75 eV": 75, "1 eV": 55, "1.25 eV": 37, "1.5 eV": 30, "2 eV": 15, "3 eV": 7.2, "5 eV": 5.3}, "plasmonic_quality_−ε1/ε2_at_633_nm": 1.2, "colour_CIELAB": {"L*": 89, "a*": 0, "b*": 3, "C*": 3}, "sunlight_absorbed_by_an_opaque_piece_percent": 23, "daylight_through_a_10_nm_film_percent": 25, "width_of_hyperbolic_range_eV": 0.0, "absorption_of_a_small_sphere_in_water_um2_per_um3": {"400 to 700 nm": 16, "700 to 1350 nm": 2.6}, "mean_interband_ε2_from_800_to_2500_nm": 55}, "ground_state": {"method": "r²SCAN+rVV10", "program": "dft", "energy_above_hull_meV_per_atom": 57, "magnetic_order": "none"}, "notes_on_the_results": {"notes": ["The free electrons' plasma energy is 5.87 eV (6.1 across c and 5.5 along c). With the transitions between bands, the lowest plasmon lies at 12.25 eV, where the mean ε₁ rises through zero and ε₂, with the free electrons' part, is 0.61.", "The mean ε₂ of the transitions between bands is already over 1 at 0.3 eV, the lowest energy that is looked at, so no onset is given. A clear window, in which it stays under 1 just above the plasmon, is looked for only where the plasmon lies under 5 eV.", "At 633 nm, depending on the polarisation, it reflects 80% across c and 72% along c, a contrast of 7 points by the unrounded values.", "The absorption of a small sphere of it in water has no strong, clear peak between 0.5 and 5 eV, but rises to 95 μm² per μm³ by 5 eV. The sphere's plasmon needs ε₁ near −3.5 and a small ε₂.", "The remaining notes are on the crystal's structure and ground state.", "The crystal's relaxation began in space group Fmmm with 8 atoms in the primitive cell, and ended within 0.03 Å of the higher symmetry of space group I4/mmm."]}, "run_times": {"this_property": ["r²SCAN+rVV10 single point with independent-particle optics (8 atoms, 6×6×6 k-mesh, 134 bands, k·p interpolation between the k-points): 2.1 min on 4 vCPUs (AMD EPYC)."]}}